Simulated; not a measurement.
{"formula": "La2Si2O7", "space_group": "P1", "property": "point defect", "of": {"defect": "interstitial H"}, "method": {"name": "HSE06 supercell at one k-point, with the atoms held where r²SCAN left them after a search in PBEsol, and corrected for its size", "program": "VASP 6.6.1, with our DFT code for the band gap and the permittivities, and pydefect 0.10.1 for the correction", "known_error": "Hydrogen's levels were 0.09 eV from measured ones on average in eight semiconductors, though in wide gaps it came out deep where a shallow state is also seen."}, "notes": ["Charges from +1 to −1 were calculated, in a supercell of 66 atoms whose images lie 9.6 Å apart. There, at one mean-value k-point, away from Γ, VASP relaxed eleven defect structures with PBEsol, and then, with r²SCAN, the best at each charge that the defect held. A relaxation stops, often at its first step in the second functional, once it is predicted to gain under 4 meV more in the first or 8 meV in the second, and that gain is counted. One that runs out of steps may have up to 50 meV left. The size correction (after Kumagai and Oba) uses a static permittivity of 11.5 to 14.9 by axis.", "Only its likeliest places were calculated, so a lower one may have been missed. Only the nearest neighbours are listed, so longer bonds may be left out.", "The remaining notes are on the crystal's structure and ground state.", "The gap in r²SCAN is typically 20 to 30% too narrow, by our tests."], "caution": "Some of these results are doubtful; see the notes after them.", "structure": {"cell": {"a": 6.768, "b": 6.952, "c": 6.988, "alpha": 63.68, "beta": 88.03, "gamma": 88.82}, "sites": [["La", "1a", 0, 0, 0], ["La", "1a", 0.0624, 0.5271, 0.481], ["La", "1a", 0.3081, 0.003, 0.4921], ["La", "1a", 0.5745, 0.4412, 0.8538], ["Si", "1a", 0.1111, 0.4818, 0.9661], ["Si", "1a", 0.4614, 0.8725, 0.0539], ["Si", "1a", 0.5766, 0.4371, 0.3561], ["Si", "1a", 0.8082, 0.0183, 0.497], ["O", "1a", 0.0267, 0.6077, 0.0987], ["O", "1a", 0.2397, 0.6227, 0.7421], ["O", "1a", 0.2565, 0.2794, 0.0967], ["O", "1a", 0.3138, 0.9631, 0.857], ["O", "1a", 0.3205, 0.8202, 0.2652], ["O", "1a", 0.3667, 0.3552, 0.4779], ["O", "1a", 0.5556, 0.6257, 0.107], ["O", "1a", 0.6385, 0.0407, 0.01], ["O", "1a", 0.6437, 0.8488, 0.6441], ["O", "1a", 0.6755, 0.2317, 0.3233], ["O", "1a", 0.7085, 0.5079, 0.4982], ["O", "1a", 0.9316, 0.3906, 0.874], ["O", "1a", 0.9541, 0.9165, 0.3747], ["O", "1a", 0.9636, 0.1155, 0.6073]], "relaxed_in": "r²SCAN", "starting_structure": "a guess, made by putting other elements into another crystal's structure, and relaxing or resizing it with learned potentials"}, "values": {"host_band_gap_eV": 6.16, "stable_charges": [1, -1], "transition_levels": [{"charges": "+1/-1", "above_valence_band_eV": 4.35, "below_conduction_band_eV": 1.81}]}, "ground_state": {"method": "r²SCAN", "program": "our DFT code", "energy_above_hull_meV_per_atom": 18, "magnetic_order": "none"}, "notes_on_the_results": {"notes": ["VASP then ran HSE06 on four of the defect's structures and on the perfect cell, with the atoms held. Those are the states that were stable in r²SCAN or might become so, and the hybrid hasn't tested any other charge. The valence-band top is the perfect cell's highest level, moved by r²SCAN's step from its k-point to the true top, and the gap of 6.2 eV is HSE06's by our DFT code.", "As the Fermi level rises through the gap, the defect's charge goes from +1 to −1. (+1/−1) lies 4.35 eV above the valence-band top and 1.81 eV below the conduction-band bottom. It takes more than one electron at once (negative U), and there the charge 0 lies 1.33 eV higher.", "Counting from the valence-band top, the study from r²SCAN's energies, in the same gap, has (+1/−1) at 4.24 eV.", "At a charge of +1, it has 1 O at 1.06 Å. At a charge of −1, it has 1 Si at 1.70 Å and 1 La at 2.44 Å.", "Much of the conduction-band bottom lies on La, whose 4f levels r²SCAN misplaces, so the defect's levels are less sure than usual.", "HSE06 often makes so wide a gap too narrow, by a few tenths of an eV or, in the widest, by over 2 eV, so levels may lie further from one edge or both than is given, and one just inside the true gap may be missed.", "The remaining notes are on the crystal's structure and ground state.", "The crystal lies 18 meV per atom above another structure of this formula, in space group P4_1."]}, "run_times": {"this_property": ["Our DFT code, r²SCAN single point (22 atoms, 36 k-points): 34 s on 4 vCPUs (Intel Xeon).", "Our DFT code, HSE06 single point with band energies (22 atoms, 3×3×3 k-mesh, bands at 2 k-points): 97 s on 16 vCPUs (AMD EPYC).", "Our DFT code, r²SCAN single point with band energies (22 atoms, 72 k-points, bands at 4 k-points): 18 s on 16 vCPUs (Intel Xeon).", "Our DFT code, r²SCAN DFPT Γ-point phonons, permittivity and Born charges with their ground state (22 atoms, 36 k-points, further k-points of its own for the field's response): 75 s on 16 vCPUs (AMD EPYC).", "pydefect, finite-size charge corrections, 20 runs: 1 to 4 s each on 4 vCPUs, summing to 46 s.", "Its runs, timed or not, include those on the perfect crystal, and the semilocal search for the defect's structures."]}}